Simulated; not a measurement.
{"formula": "KAg2ZnF5", "space_group": "Immm", "property": "refractive index and optical absorption", "method": {"name": "r²SCAN by independent particles, moved to HSE06's gap, without excitons, local fields, phonons or spin–orbit coupling", "program": "dft", "known_error": "In our tests on 54 crystals with direct gaps over 1.2 eV, it missed the refractive index measured below the gap by 3% on average, while Abbe numbers were about a quarter too high, and absorption near the edge was often only half the measured."}, "notes": ["The onsets share the error of HSE06's gap. In our tests on 80 compounds of Cu or Ag, HSE06 missed the measured gap by 0.35 eV on average, and was usually too narrow.", "The remaining notes are on the crystal's structure and ground state.", "r²SCAN puts Cu's and Ag's filled d levels too high, so such a compound's gap is typically 1 to 2 eV too narrow, and can close."], "caution": "Some of these results are doubtful; see the notes after them.", "values": {"refractive_index_at_long_wavelengths": 1.6, "electronic_permittivity": 2.56, "refractive_index_at_589_nm": 1.62, "refractive_index_at_589_nm_by_polarisation": {"along a": 1.62, "along b": 1.61, "along c": 1.63}, "birefringence_at_long_wavelengths": 0.014, "birefringence_at_589_nm": 0.015, "abbe_number": 48, "onset_of_direct_absorption_at_1_per_μm_eV": 4.42, "onset_above_band_gap_eV": 1.02, "onset_of_direct_absorption_at_10_per_μm_eV": 6.26, "direct_absorption_at_589_nm_per_μm": 0, "efficiency_of_an_ideal_solar_cell_0.5_μm_thick_by_direct_absorption_percent": 0.0}, "structure": {"cell": {"a": 3.943, "b": 5.787, "c": 11.594}, "sites": [["K", "2a", 0, 0, 0], ["Ag", "4j", 0.5, 0, 0.2835], ["Zn", "2c", 0.5, 0.5, 0], ["F", "2d", 0.5, 0, 0.5], ["F", "8l", 0, 0.2439, 0.3749]], "relaxed_in": "r²SCAN", "starting_structure": "a calculated one from the Alexandria database"}, "ground_state": {"method": "r²SCAN", "program": "dft", "energy_above_hull_meV_per_atom": 51, "magnetic_order": "none"}, "notes_on_the_results": {"notes": ["Every transition is moved up by 1.50 eV, which makes the least direct gap 3.52 eV, as in HSE06. The band gap in HSE06 is 3.41 eV, and without phonons nothing is absorbed between the two.", "The transition across r²SCAN's least direct gap, at Γ, is forbidden or nearly so: its Kane energy 2|p|²/m is under 0.01 eV. The first transition at that point whose mean Kane energy is 1 eV or more lies 2.37 eV higher.", "Direct absorption that is under 1 per μm, but can still matter in a thick piece, begins at the least direct gap of 3.52 eV.", "Some polarisation reaches 1 per μm at 4.22 eV, and at 4.53 eV all of them do, a spread of 0.31 eV. By axis, it is first reached at 4.53 eV along a, 4.22 eV along b and 4.45 eV along c.", "Up to 11 eV, the mean ε₂, smoothed by 0.1 eV, has a peak of 1.7 at 10.0 eV.", "Spin–orbit coupling, which is left out, narrows the band gap by 0.06 eV, and may move the onsets by as much."]}, "run_times": {"this_property": ["HSE06 single point with band energies (9 atoms, 72 k-points, bands at 3 k-points): 18 s on 16 vCPUs (Intel Xeon).", "r²SCAN single point with independent-particle optics (9 atoms, 128 k-points, 76 bands, k·p interpolation between the k-points): 30 s on 4 vCPUs (Intel Xeon).", "r²SCAN single point with independent-particle optics (9 atoms, 128 k-points, 1 k-point for the optics, 14 empty bands): 11 s on 4 vCPUs (Intel Xeon).", "Together these used 7.5 vCPU-minutes."]}}